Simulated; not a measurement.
{"formula": "Zn2FeV3O11", "space_group": "P-1", "property": "Bader charges", "method": {"name": "r²SCAN+U (U = 2.5 eV on Fe and 1 eV on V), with Bader's analysis of the density", "program": "our DFT code", "known_error": "In our tests on over 100 crystals, our DFT code's and VASP's mean charges of an element differed by 0.01 e in the median, and by about 0.3 e at most, in perchlorates, where our DFT code's match a calculation with all the electrons."}, "notes": ["Sites are numbered by element in the order of the structure's list, and are given only where an element's atoms differ by 0.05 e or more.", "A Bader charge is not an oxidation state: in a salt it's usually smaller, and in an alloy it also counts how the atoms share the space.", "Our own script averages the atoms' charges, and gives any maximum of the density on a bond between two like atoms of a non-metal or metalloid to those atoms.", "The remaining notes are on the crystal's structure and ground state.", "In our tests on oxides, the gap in r²SCAN with a U missed measured ones by 0.5 eV on average, and was about as often too wide as too narrow.", "r²SCAN+U can choose the wrong magnetic order, or give one to a crystal that really has none."], "structure": {"cell": {"a": 6.5, "b": 6.819, "c": 9.881, "alpha": 97.74, "beta": 102.25, "gamma": 100.97}, "sites": [["Zn", "2i", 0.1767, 0.3784, 0.3355], ["Zn", "2i", 0.2137, 0.9932, 0.7182], ["Fe", "2i", 0.3062, 0.3231, 0.9967], ["V", "2i", 0.2492, 0.8242, 0.0243], ["V", "2i", 0.3034, 0.9257, 0.384], ["V", "2i", 0.3243, 0.5132, 0.7089], ["O", "2i", 0.0135, 0.2826, 1.0069], ["O", "2i", 0.1107, 0.0647, 0.3493], ["O", "2i", 0.152, 0.6802, 0.7199], ["O", "2i", 0.1916, 0.6846, 0.356], ["O", "2i", 0.2548, 0.2995, 0.783], ["O", "2i", 0.287, 0.0268, 0.936], ["O", "2i", 0.3038, 0.4291, 0.5423], ["O", "2i", 0.3509, 0.9239, 0.1945], ["O", "2i", 0.3749, 0.6234, 0.9862], ["O", "2i", 0.3861, 0.9908, 0.5776], ["O", "2i", 0.3958, 0.3735, 0.2153]], "relaxed_in": "r²SCAN+U (U = 2.5 eV on Fe and 1 eV on V)", "starting_structure": "a calculated one from the Materials Project"}, "values": {"mean_charges_e": {"Zn": 1.44, "Fe": 1.99, "V": 2.32, "O": -1.07}, "charges_of_unlike_sites_e": {"O1": -1.03, "O2": -1.06, "O3": -1.14, "O4": -0.91, "O5": -1.11, "O6": -1.14, "O7": -0.96, "O8": -1.0, "O9": -1.18, "O10": -1.13, "O11": -1.15}, "mean_basin_volumes_Å3": {"Zn": 9.9, "Fe": 7.6, "V": 7.2, "O": 14.3}}, "ground_state": {"method": "r²SCAN+U", "program": "our DFT code", "energy_above_hull_meV_per_atom": 4, "magnetic_order": "antiferromagnetic"}, "run_times": {"this_property": ["Our DFT code, r²SCAN+U single point with Bader charges (68 atoms, 60 k-points, spin-polarised): 6.8 min on 16 vCPUs (AMD EPYC)."]}}